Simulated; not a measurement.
{"formula": "K3CeU2Se6", "space_group": "C2/m", "property": "relaxed structure and formation energy", "method": {"name": "r²SCAN+rVV10", "program": "dft", "known_error": "On compounds of Pa to Cm in our tests, with or without rVV10, it missed over 50 measured formation enthalpies by 0.07 to 0.08 eV per atom and 147 volumes by 2.2% on average. Its competing phases and elements may have used any of our builds. Put on one zero, their energies agreed within 0.13 meV per atom in nine of ten, but about one magnetic run in fifty ended in another state."}, "notes": ["A learned potential took the relaxation's first steps, and DFT finished it. No distortion of lower symmetry was looked for, except any that an order of spins or orbitals brings, so the crystal may be unstable against one.", "The values with spin–orbit coupling rest on a further run, with no atom moved and the spins started along c. All the others leave it out. With Pa to Cm we haven't tested the coupling's effect on the formation energy against measurement, and it can differ much between functionals and between programs.", "The hull is built from a list of measured and predicted phases of these elements, in the same method. Most of those were relaxed by a learned potential and then loosely by DFT, which in a few left the potential's cell as it was.", "In our tests the cohesive energies of Th to Cm missed by up to 1 eV per atom.", "A label such as K1 counts that element's sites, in the structure's order.", "The formation energy is relative to bcc K, fcc Ce, α-U and trigonal Se.", "Our list of phases has no other structure of this formula, so none was compared.", "r²SCAN leaves the 4f electron of trivalent Ce at the Fermi level, which can make an insulator a metal. A partly filled 4f shell has several states in r²SCAN, and a calculation can end in one that is up to 0.1 eV per atom above the lowest.", "A partly filled 5f shell has several states in r²SCAN, and a calculation can end in one that is up to 0.1 eV per atom above the lowest, with another gap and another ranking of the magnetic orders.", "The moments on uranium are the spins alone, without the orbital moment, which opposes the spin and is usually as large or larger. The real moments on uranium, and their order, may be quite different, or they may vanish.", "Uranium has no stable isotope, so this crystal is radioactive.", "Its two gaps alone don't show whether spin–orbit coupling has inverted the bands.", "With spin–orbit coupling a gap in r²SCAN+rVV10 is usually too narrow, unless the bands are inverted, so it needn't be nearer the real one than the gap without.", "r²SCAN+rVV10 can choose the wrong magnetic order, or give one to a crystal that really has none.", "The moment on Ce is the spin alone, without the orbital moment, which opposes the spin and is usually larger."], "caution": "Some of these results are doubtful; see the notes after them.", "values": {"formation_energy_eV_per_atom": -1.766, "energy_above_hull_meV_per_atom": 0, "cohesive_energy_eV_per_atom": 4.71, "band_gap_eV": 0.29, "gap_is_direct": true, "least_direct_gap_eV": 0.29, "density_g_per_cm3": 5.45, "volume_Å3_per_atom": 30.65, "magnetic_order": "ferromagnetic", "kind_of_order_is_decided_in_this_method": false, "net_moment_μB_per_formula_unit": 7.0, "formation_energy_with_spin_orbit_eV_per_atom": -1.747, "band_gap_with_spin_orbit_eV": 0.16, "dimensions_of_bonding": 3, "is_polar": false, "nearest_neighbours_Å": {"U–Se": 2.96, "Ce–Se": 2.99, "K–Se": 3.29}, "neighbours": {"K1": "6 Se (2 at 3.29 and 4 at 3.31 Å) [KSe₆ octahedron, angles 81 to 99°]", "K2": "6 Se (2 at 3.30 and 4 at 3.31 Å) [KSe₆ octahedron, angles 81 to 99°]", "Ce": "6 Se at 2.99 Å [CeSe₆ octahedron, angles 86 to 94°]", "U": "6 Se (2 at 2.96 and 4 at 2.97 Å) [USe₆ octahedron, angles 86 to 93°]", "Se1": "2 U at 2.97 Å, 1 Ce at 2.99 Å and 3 K (1 at 3.29 and 2 at 3.31 Å)", "Se2": "2 U at 2.96 and 2.97 Å, 1 Ce at 2.99 Å and 3 K (1 at 3.30 and 2 at 3.31 Å)"}, "lowest_mixture_of_other_formulas": [{"formula": "KUSe2", "space_group": "R-3m", "share_of_atoms": 0.667, "formation_energy_eV_per_atom": -1.63, "structure_is_from": "Alexandria"}, {"formula": "KCeSe2", "space_group": "R-3m", "share_of_atoms": 0.333, "formation_energy_eV_per_atom": -2.028, "structure_is_by_analogy": true}], "energy_above_that_mixture_meV_per_atom": -4}, "structure": {"cell": {"a": 7.491, "b": 12.982, "c": 7.966, "beta": 108.29}, "sites": [["K", "2a", 0, 0, 0], ["K", "4g", 0, 0.3344, 0], ["Ce", "2d", 0, 0.5, 0.5], ["U", "4h", 0, 0.167, 0.5], ["Se", "4i", 0.2347, 0, 0.7135], ["Se", "8j", 0.2395, 0.3319, 0.7139]], "relaxed_in": "r²SCAN+rVV10", "before_relaxation": {"source": "a calculated one from the Alexandria database", "space_group": "C2/m", "cell": {"a": 7.386, "b": 12.793, "c": 8.129, "beta": 107.64}, "sites": [["K", "2a", 0, 0, 0], ["K", "4g", 0, 0.3347, 0], ["Ce", "2d", 0, 0.5, 0.5], ["U", "4h", 0, 0.1668, 0.5], ["Se", "4i", 0.2291, 0, 0.7089], ["Se", "8j", 0.24, 0.3298, 0.7091]]}}, "notes_on_the_results": {"notes": ["Through its 6 Se, Ce shares edges with 6 U. Through its 6 Se, U shares edges with 3 Ce and 3 U. That count leaves out K.", "The magnetic order is undecided, since an order that lay near or below parallel spins in rougher runs has no final run on this structure.", "Relaxing the crystal in its magnetic order failed or led to another order, so its structure is not its own minimum.", "The band gap is direct, at the zone-boundary point k = (0, 1, 0). Both edges of the gap belong to the majority spin. The conduction bands are as low at the zone-boundary point k = (0.5, 0.5, −0.5), to within 0.01 eV. r²SCAN puts the filled 5f levels of uranium too high and the empty ones too low, so the real gap may be much wider than r²SCAN's. Here k is in the reciprocal axes of the conventional cell."]}, "run_times": {"relaxation_and_ground_state": ["The learned potential PET-OMat, first guess at the structure, which DFT may not use (12 atoms): 8 s on 4 vCPUs (AMD EPYC).", "r²SCAN+rVV10 single point (12 atoms, 30 k-points, spin-polarised): 11 min on 4 vCPUs (Intel Xeon).", "r²SCAN+rVV10 single point, 21 runs (spin-polarised): from 77 s (12 atoms, 128 k-points, light settings) to 56 min (24 atoms, 60 k-points) on 16 vCPUs, summing to 3.4 h.", "r²SCAN+rVV10 relaxation, 3 runs (12 atoms, spin-polarised): from 5.3 min (4×4×4 k-mesh, 7 steps) to 24 min (294 k-points, 5 steps) on 16 vCPUs (Intel Xeon), summing to 47 min.", "r²SCAN+rVV10 relaxation, 5 runs (spin-polarised, 4 steps): from 26 min to 49 min (both of those: 24 atoms, 32 k-points) on 32 vCPUs (Intel Xeon), summing to 2.9 h.", "r²SCAN+rVV10 single point, 11 runs: from 11 s (12 atoms, 100 k-points, light settings) to 13 min (24 atoms, 144 k-points, spin-polarised) on 16 vCPUs, summing to 39 min.", "r²SCAN+rVV10 single point, with its SCF unconverged (24 atoms, 48 k-points, spin-polarised, light settings): 5.0 min on 16 vCPUs (Intel Xeon).", "r²SCAN+rVV10 relaxation, with its SCF unconverged, 5 runs (spin-polarised): from 7.0 min to 17 min (both of those: 24 atoms, 32 k-points) on 16 vCPUs (Intel Xeon), summing to 55 min.", "r²SCAN+rVV10 single point with band energies, 3 runs (12 atoms, spin-polarised): from 36 s (48 k-points, bands at 14 k-points) to 2.4 min (120 k-points, bands at 59 k-points) on 16 vCPUs (Intel Xeon), summing to 4.5 min.", "r²SCAN+rVV10+SOC single point with band energies, 2 runs (12 atoms, 48 k-points): 2.5 min (bands at 14 k-points) and 3.1 min (with a search for the band edges over many further k-points) on 16 vCPUs (Intel Xeon).", "Together these used 191 vCPU-hours."]}}